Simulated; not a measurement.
{"formula": "LaCuS2", "space_group": "P2_1/c", "property": "point defect", "of": {"defect": "S vacancy", "site": ["S", "4e", 0.4156, 0.1173, 0.725]}, "method": {"name": "HSE06 supercell at one k-point, with the atoms held where r²SCAN left them after a search in PBEsol, and corrected for its size", "program": "VASP 6.6.1, with our DFT code for the band gap and the permittivities, and pydefect 0.10.1 for the correction", "known_error": "Seven anion vacancies' levels were 0.5 eV from measured ones on average."}, "notes": ["Only the nearest neighbours are listed, so longer bonds may be left out.", "The remaining notes are on the crystal's structure and ground state.", "A real form can lie above another if it is made at high pressure or temperature. DFT can also misrank two forms, as r²SCAN puts rutile above anatase, and hcp Co above bcc.", "r²SCAN puts Cu's and Ag's filled d levels too high, so such a compound's gap is typically 0.6 to 1.1 eV too narrow, and can close."], "caution": "Some of these results are doubtful; see the notes after them.", "structure": {"cell": {"a": 6.618, "b": 7.311, "c": 6.929, "beta": 98.05}, "sites": [["La", "4e", 0.1898, 0.0534, 0.301], ["Cu", "4e", 0.4258, 0.6608, 0.4496], ["S", "4e", 0.092, 0.7261, 0.4984], ["S", "4e", 0.4156, 0.1173, 0.725]], "relaxed_in": "r²SCAN", "starting_structure": "a measured one from the Crystallography Open Database"}, "values": {"host_band_gap_eV": 2.19, "stable_charges": [2, 0, -1, -2], "further_charges_may_be_stable": true, "transition_levels": [{"charges": "+2/0", "above_valence_band_eV": 1.25, "below_conduction_band_eV": 0.95}, {"charges": "0/-1", "above_valence_band_eV": 1.95, "below_conduction_band_eV": 0.25}, {"charges": "-1/-2", "above_valence_band_eV": 2.11, "below_conduction_band_eV": 0.08}]}, "ground_state": {"method": "r²SCAN", "program": "our DFT code", "energy_above_hull_meV_per_atom": 12, "magnetic_order": "none"}, "notes_on_the_results": {"notes": ["Charges from +2 to −2 were calculated, in a supercell of 48 atoms whose images lie 9.9 Å apart. There, at one mean-value k-point, away from Γ, VASP relaxed 13 defect structures with PBEsol, and then, with r²SCAN, the best at each charge that the defect held. A relaxation stops, often at its first step in the second functional, once it is predicted to gain under 4 meV more in the first or 8 meV in the second, and that gain is counted. One that runs out of steps may have up to 50 meV left. The size correction (after Kumagai and Oba) uses a static permittivity of 16.2 to 20.0 by axis. Of two sites it is on the one that is lowest at a charge of +2, by 0.12 eV in PBEsol. Its other charges were started only there, and on another site its levels may differ.", "VASP then ran HSE06 on five of the defect's structures and on the perfect cell, with the atoms held. Those are the states that were stable in r²SCAN or might become so, and the hybrid hasn't tested any other charge. The valence-band top is the perfect cell's highest level, moved by r²SCAN's step from its k-point to the true top, and the gap of 2.2 eV is HSE06's by our DFT code.", "As the Fermi level rises through the gap, the defect's charge goes from +2 to 0, then −1, then −2. (+2/0) lies 1.25 eV above the valence-band top and 0.95 eV below the conduction-band bottom. It takes more than one electron at once, but there the charge +1 lies 0.04 eV higher, so near that a negative U isn't shown. (0/−1) lies 1.95 eV above the valence-band top and 0.25 eV below the conduction-band bottom. (−1/−2) lies 2.11 eV above the valence-band top and 0.08 eV below the conduction-band bottom.", "Counting from the valence-band top, the study from r²SCAN's energies, in the same gap, has (+2/0) at 1.17 eV; (0/−1) at 1.84 eV; (−1/−2) at 1.99 eV.", "At a charge of +2, one Cu atom nearby moves 1.3 Å away from the site, and then has 4 S at 2.25 to 2.43 Å. At a charge of 0, its 3 nearest Cu (at first 2.36 to 2.56 Å away) move by up to 0.3 Å outwards and 0.4 Å inwards. At a charge of −1, with one unpaired electron and 58% of the atoms' spin on one Cu and three La, its 3 nearest Cu (at first 2.36 to 2.56 Å away) move by up to 0.3 Å inwards. At a charge of −2, its 3 nearest Cu (at first 2.36 to 2.56 Å away) move about 0.2 Å inwards.", "Much of the conduction-band bottom lies on La, whose 4f levels r²SCAN misplaces, so the defect's levels are less sure than usual. That near the conduction-band bottom, and at so high a charge, (−1/−2) may not lie in the gap at all, given the error of the correction for the cell's size.", "The charge −1 is stable by only 0.08 eV, which is within this method's error, so it may not be stable at all.", "The remaining notes are on the crystal's structure and ground state.", "The crystal lies 12 meV per atom above another structure of this formula, one from our own calculations in space group Pnma."]}, "run_times": {"this_property": ["Our DFT code, r²SCAN single point (16 atoms, 36 k-points): 17 s on 4 vCPUs (AMD EPYC).", "Our DFT code, HSE06 single point (16 atoms, 36 k-points): 2.6 min on 16 vCPUs (AMD EPYC).", "Our DFT code, r²SCAN single point with band energies (16 atoms, 60 k-points, bands at 4 k-points): 18 s on 4 vCPUs (AMD EPYC).", "Our DFT code, r²SCAN DFPT Γ-point phonons, permittivity and Born charges with their ground state (16 atoms, 48 k-points, 5×5×5 k-mesh for the density and further k-points of its own for the field's response): 2.1 min on 16 vCPUs (AMD EPYC).", "pydefect, finite-size charge corrections, 18 runs: 2 to 3 s each on 4 vCPUs, summing to 39 s.", "Its runs, timed or not, include those on the perfect crystal, and the semilocal search for the defect's structures."]}}